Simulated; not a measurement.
{"formula": "CsLa(CO3)2", "space_group": "C2/c", "property": "spin–orbit splittings at the band edges", "method": {"name": "r²SCAN with spin–orbit coupling", "program": "dft", "known_error": "In our tests on 11 semiconductors with no atom heavier than tellurium, r²SCAN's split-off energies were typically 5% under the measured ones (in Carrier and Wei, arXiv:cond-mat/0403409), while its gaps are usually too narrow, and its spin splittings have had only one test against measurement (Sakano et al., arXiv:1205.3005)."}, "notes": ["The bands, and so the gap, were made self-consistent with spin–orbit coupling, with no atom moved.", "The crystal has an inversion, which with time reversal keeps every level twofold, so no band's spins are split.", "Coordinates of k are in the reciprocal axes of the conventional cell.", "The remaining notes are on the crystal's structure and ground state.", "The gap in r²SCAN is typically 20 to 30% too narrow, by our tests."], "caution": "The crystal's structure or ground state is in some doubt; see the notes after the results.", "structure": {"cell": {"a": 9.294, "b": 9.745, "c": 7.517, "beta": 111.71}, "sites": [["Cs", "4e", 0, 0.1088, 0.25], ["La", "4e", 0, 0.604, 0.25], ["C", "8f", 0.2236, 0.3809, 0.2483], ["O", "8f", 0.0896, 0.3838, 0.1069], ["O", "8f", 0.1775, 0.2123, 0.7398], ["O", "8f", 0.2499, 0.0246, 0.6247]], "relaxed_in": "r²SCAN", "starting_structure": "a calculated one from the Alexandria database"}, "values": {"r²SCAN_gap_without_the_coupling_eV": 4.83, "r²SCAN_gap_with_the_coupling_eV": 4.83, "valence_top_at": "zone-boundary point k = (0, 1, 0)", "conduction_bottom_at": "zone-boundary point k = (0, 1, 0)", "valence_spin_splitting_meV": 0, "valence_spin_splitting_coefficient_α_eV_Å": 0, "conduction_spin_splitting_meV": 0, "conduction_spin_splitting_coefficient_α_eV_Å": 0}, "ground_state": {"method": "r²SCAN", "program": "dft", "energy_above_hull_meV_per_atom": 7, "magnetic_order": "none"}, "notes_on_the_results": {"notes": ["Without the coupling, neither edge is a threefold level that lies clear of the other bands, so no split-off energy is given.", "The remaining notes are on the crystal's structure and ground state.", "The crystal lies 7 meV per atom above another structure of this formula, one built by analogy with a form of CsPrC₂O₆, in space group P-1."]}, "run_times": {"this_property": ["r²SCAN+SOC single point with band energies (20 atoms, 36 k-points, with a search for the band edges over many further k-points): 15 s on 16 vCPUs (AMD EPYC)."]}}